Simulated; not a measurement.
{"step": "Ir(C2H4)2(Cp)* + O* → Ir(C2H4)2* + cyclo[CH(O)CHCHCHCH]*", "covered_by": "O*, 8 in the cell, or 5.0 a nm²", "abbreviations": {"Cp": "cyclopentadienyl, C5H5"}, "face": "Ir(111)", "about": "Part of a network of reactions for the thermal atomic layer deposition of Ir on itself. The slab was cut from the crystal at rev-vdW-DF2's lattice (a = 3.859 Å), and is 11.1 Å thick, with its lowest 67% of atoms held. In rev-vdW-DF2's tests of this slab with Cl, CO and an adatom, a finer k-mesh than the energies' moved an energy of adsorption by up to 0.02 eV (1.0%), a wider cell (where the site was the same) by 0.05 eV (2.3%), and more held layers by 0.06 eV (2.9%), where the percentages are of those energies' mean size.", "method": "Plane-wave PAW DFT in our DFT code. rev-vdW-DF2 made the structures and vibrations, from starts that learned potentials proposed, and r²SCAN+rVV10, optB88-vdW and RPBE are single points on those structures. optB88-vdW is close kin to rev-vdW-DF2, so their agreement shows little. RPBE has no dispersion, so it binds large fragments too weakly, to the slab and to each other. A star marks what is adsorbed. Energies are electronic, with no zero-point energy unless they say so. PET-MAD ran with D3 dispersion. The slab is Ir150, with its lowest 100 atoms held, in a cell of 1.61 nm² by 32.5 Å, with a dipole correction. Its k-mesh is 2×2 shifted for structures and 3×3 shifted for energies, which are extrapolated from a Gaussian smearing of 0.2 eV. Each energy had a search for lower electronic states. rev-vdW-DF2's also tested for a magnet, and the other methods have spin only where it found one. In a bond or a structure the slab's atoms are marked (s) and the layer's (l), and z is from the slab's highest atom under the layer alone. Atoms count as bonded within 1.22 times the sum of their covalent radii plus 0.1 Å, and hollows of different stacking aren't told apart. Wavenumbers are with the slab held still, so by the reduced mass the stretch of a bond to one of its atoms is too low, by up to about half where that atom is much the lighter. The layer is held still too, so the stretch of a heavy atom's bond to one of its light atoms can be several times too low. The layer's copies are spectators, and whatever the equation names is added to them. Every structure has that same count, which stay whole on the slab but are arranged anew, and its energy is taken against the layer alone, as its own search arranged it, which needn't be the lowest way. What is added can squeeze the spectators into the rest of a small cell, which can cost more than on a wide face at this coverage. Only a metal atom that is added, bare or in a complex, may bond to spectators, and not if one of its ligands is their like. Any other bond to one counts as another species, and so as another step. Whether such a layer would form, or last at a process's temperature, isn't tested here. Each reactant and product is at its lowest found, in a cell of its own with the whole layer. But Ir(C2H4)2(Cp)* was sought by landing the free molecule, so a lower form may lie behind a barrier. A path may pass through such a form, and the values still count from the given one.", "the_layer_alone_in_rev-vdW-DF2": {"copies_by_their_bonds": {"O to 3 Ir": 8}}, "search": "The learned potential PET-MAD began 64 scans, tried tops in 32 further arrangements of the spectators, and refined the lowest. DFT tried 3 of its lowest paths, and a lower one may exist. Moves between sites, of the spectators too, are taken to be faster than the step.", "known_errors": ["Against 15 barriers of small molecules on Ru, Rh, Ir and NiAl, derived from measurements (three are those of functionals that match molecular beams, one of them RPBE), the mean absolute error was 0.41 eV (46% of the mean size) in rev-vdW-DF2, 0.50 (55%) in r²SCAN+rVV10, 0.35 (39%) in optB88-vdW and 0.16 (18%) in RPBE. On average rev-vdW-DF2 put the 7 from the gas 0.56 eV (77%) too low, the 5 splittings on the surface 0.29 eV (31%) too low and the 3 recombinations 0.28 eV (22%) too high. In rev-vdW-DF2, 29 differences between them of over 0.2 eV (0.87 on average) were 58% off, and 86% had the right sign. So rev-vdW-DF2 missed our pass mark (0.2 eV and 25%, with differences under 50% off and 85% right in sign). RPBE met it. Trends between faces are barely tested. No measured case had a halogen, a precursor or a large ligand, or was on Mo or a silicide.", "In all 26 whole reactions that were checked against tabulated enthalpies (of metal halides, carbonyls and RuO₄), all four methods put the way from the gaseous precursor to the film too far uphill, by a mean 1.6 to 1.9 eV a molecule (47% to 57% of the mean size). Their spread doesn't show this error, and how it's shared among the steps is unknown.", "That check is of clean faces. Among spectators only two values were checked, water's binding among O on Ru and CO's barrier to burning among O on Rh (with 0.44 of a layer, against the measured 0.5), and the mean absolute error was 0.18 eV (20% of the mean size) in rev-vdW-DF2, 0.33 (37%) in r²SCAN+rVV10, 0.18 (21%) in optB88-vdW and 0.27 (30%) in RPBE. These are too few for a pass.", "A lower arrangement may exist. A fragment that is no step's reactant has seldom had such a start.", "Of 161 random states and tops on covered faces, a search twice as long from another seed found one lower by over 0.1 eV for 29 (18%), by 1.12 eV at most, and only a higher one for 25. It found one for 1 of the 2 that had none.", "In 14 random cases with no spin in the narrower cells, VASP's r²SCAN+rVV10 gave the saddles' heights over their two ends within 0.008 eV of this program's on average (1.0% of their mean size), and 0.04 eV at worst."], "outcome": "On the lowest proposed path DFT couldn't converge this step's saddle, so the barrier is only an estimate, which may be too high or too low. The top is no stationary point: DFT relaxed it with its reacting coordinates held where PET-MAD's path was highest, and with springs on any other bond within the adsorbate that was about to part. Its distances from the slab were held too, as a first relaxation slid away from that point or was otherwise unsound. ", "in_rev-vdW-DF2": {"apart": {"Ir(C2H4)2(Cp)*": "C to 1 Ir", "O*": "O to 3 Ir"}, "at_the_top": {"bonds_to_the_slab_Å": {"C16–Ir(s)": [2.2], "O24–Ir(s)": [2.05, 2.05, 2.05]}, "own_bonds_Å": {"Ir1–C2": 2.12, "Ir1–C5": 2.07, "C2–C5": 1.44, "Ir1–C8": 2.09, "Ir1–C11": 2.09, "C8–C11": 1.43, "Ir1–C14": 2.16, "Ir1–C16": 2.47, "C14–C16": 1.5, "C16–C18": 1.48, "C18–C20": 1.37, "C14–C22": 1.4, "C20–C22": 1.43}, "bader_charge_e": -0.26, "bader_charges_e": {"Ir1": 0.56, "C2": -0.1, "C5": -0.07, "C8": -0.06, "C11": -0.08, "C14": -0.17, "C16": -0.18, "C18": -0.01, "C20": -0.01, "C22": -0.02, "O24": -0.77}, "work_function_eV": {"the_layer_alone": 6.11, "with_it": 4.69}, "wavenumbers_cm-1": "56i 13 22 31 39 51 66 78 98 144 178 202 205 251 346 350 358 443 470 505 527 529 548 641 708 739 748 768 768 792 799 805 808 869 877 883 907 945 966 976 989 1005 1016 1030 1052 1090 1154 1170 1179 1185 1187 1256 1358 1364 1416 1423 1464 1472 1484 2572 2982 2996 2999 3005 3009 3050 3071 3092 3098 3114 3121 3140", "to_the_nearest_spectators_Å": ["H17–O(l) 2.30", "H15–O(l) 2.77", "Ir1–O(l) 2.96"]}}, "notes": ["Some of the clean face's values are from a cell of another width.", "The clean face's top is no saddle."], "run_times": ["a search for a fragment's layers with the learned potential PET-MAD (179 atoms): 2,130 s on 16 vCPUs (AMD EPYC).", "anneals by molecular dynamics, and relaxations with a learned potential, and not DFT (158 atoms): 141 s on one shared H100.", "relaxations with a learned potential, and not DFT (158 atoms): 1 s on one shared H100.", "rev-vdW-DF2 relaxation of a slab in our DFT code, 4 runs (158 atoms): 162 to 243 s each on 16 vCPUs (AMD EPYC).", "a run of our DFT code that needed more memory, 3 runs (158 to 182 atoms): 204 to 296 s each on 16 vCPUs (AMD EPYC).", "rev-vdW-DF2 single point on a slab in our DFT code, with a search for lower electronic states, 3 runs (158 to 182 atoms): 683 to 1,081 s each on 32 vCPUs (AMD EPYC, Intel Xeon).", "a search for a fragment's poses with the learned potential PET-MAD (173 atoms): 1,392 s on 16 vCPUs (AMD EPYC).", "a search for a step's saddles with the learned potential PET-MAD, 2 runs (174 to 182 atoms): 9,878 to 11,978 s each on 16 vCPUs (AMD EPYC, Intel Xeon).", "a search for a fragment's poses among spectators with the learned potential PET-MAD (181 atoms): 775 s on 16 vCPUs (Intel Xeon).", "rev-vdW-DF2 search for a saddle and its ends in our DFT code, with the learned potential PET-MAD choosing the steps (182 atoms): 20,511 s on 16 vCPUs (AMD EPYC).", "r²SCAN+rVV10 single point on a slab in our DFT code, with a search for lower electronic states, 2 runs (158 to 182 atoms): 733 to 848 s each on 16 vCPUs (AMD EPYC).", "optB88-vdW single point on a slab in our DFT code, with a search for lower electronic states, 2 runs (158 to 182 atoms): 217 to 292 s each on 16 vCPUs (AMD EPYC).", "RPBE single point on a slab in our DFT code, with a search for lower electronic states, 2 runs (158 to 182 atoms): 166 to 255 s each on 16 vCPUs (AMD EPYC, Intel Xeon).", "rev-vdW-DF2 single point on a slab in our DFT code, with a search for lower electronic states (158 atoms): 92 s on 16 vCPUs (AMD EPYC).", "rev-vdW-DF2 relaxation of a held top in our DFT code, with the learned potential PET-MAD choosing the steps (182 atoms): 469 s on 16 vCPUs (Intel Xeon).", "rev-vdW-DF2 force constants of an adsorbate by finite differences in our DFT code, 4 runs (182 atoms): 2,050 to 7,741 s each on 16 vCPUs (AMD EPYC, Intel Xeon)."]}